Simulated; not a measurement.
{"formula": "DyZn", "space_group": "Pm-3m", "property": "magnetic moments under pressure", "method": {"name": "r²SCAN, from cells of slightly less and more volume with the shape and atoms relaxed, at 0 K", "program": "our DFT code", "known_error": "In our tests of r²SCAN on three strongly magnetic metals, the net moment's fall with pressure was within 12% of the measured one in two of them, but three times too small in YFe₂, and in 29 crystals whose d ln m/d ln V was 1 or more, another meta-GGA found no magnetic order in half, and typically differed by a factor of two in the rest; none of those tests used our PAW files with 4f in the core."}, "notes": ["The remaining notes are on the crystal's structure and ground state.", "Dy is calculated as trivalent, with its 4f electrons held in the core, so their moment and levels are left out. Its PAW file is pslibrary's, regenerated with an added f projector that was set by agreement with VASP."], "caution": "The crystal's structure or ground state is in some doubt; see the notes after the results.", "structure": {"cell": {"a": 3.544}, "sites": [["Dy", "1a", 0, 0, 0], ["Zn", "1b", 0.5, 0.5, 0.5]], "relaxed_in": "r²SCAN", "starting_structure": "a calculated one from the Materials Project"}, "values": {"log_moment_slope_with_log_volume": null, "hydrostatic_bulk_modulus_GPa": 65.0}, "ground_state": {"method": "r²SCAN", "program": "our DFT code", "energy_above_hull_meV_per_atom": 0, "magnetic_order_without_4f_moments": "ferromagnetic", "kind_of_order_is_decided_in_this_method": false}, "notes_on_the_results": {"notes": ["With 2% less and more volume (steps of 0.02 in ln V), and the shape and atoms relaxed, in the same magnetic order, the pressure changes by +1.35 and −1.25 GPa, which is a bulk modulus of 65.0 GPa.", "The remaining notes are on the crystal's structure and ground state.", "DFT often gives a metal weak moments, outside its 4f shells, that the real one lacks, so this one's may not be real."]}, "run_times": {"this_property": ["Our DFT code, r²SCAN relaxation in a fixed cell, 3 runs (2 atoms, 4,394 k-points, spin-polarised, 1 step): 17 to 22 s each on 4 vCPUs (AMD EPYC), summing to 58 s."]}}